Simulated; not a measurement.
{"formula": "CsTaB2O6", "space_group": "Pmn2_1", "property": "elastic stiffness", "method": {"name": "r²SCAN, from the stresses under strains of about 1% with the atoms relaxed, at 0 K", "program": "dft", "known_error": "In our tests of r²SCAN on semiconductors and insulators without moments, the bulk modulus was typically 6% from the measured one (167 crystals), and the shear modulus 4%, mostly too high (57)."}, "notes": ["The constants are the independent ones, in Voigt's notation, with x along a and y in the plane of a and b.", "The first three moduli are a polycrystal's, as Hill's means of Reuss's and Voigt's bounds, and they give the sound speeds and the Debye temperature. The hydrostatic bulk modulus is a single crystal's, in the limit of zero pressure. The minimum conductivity is Cahill's estimate of what vibrations alone would carry in the same solid fully disordered, at high temperature, and isn't the crystal's.", "An elastically stable crystal can still have unstable vibrations.", "The values leave out spin–orbit coupling.", "The remaining notes are on the crystal's structure and ground state.", "In a wide-gap oxide of Ti, V, Nb, Ta, Mo or W, the gap in r²SCAN is typically 0 to 15% below the measured edge of absorption, by our tests."], "caution": "Some of these results are doubtful; see the notes after them.", "structure": {"cell": {"a": 7.606, "b": 3.91, "c": 9.834}, "sites": [["Cs", "2a", 0, -0.0164, 0], ["Ta", "2a", 0, 0.5592, 0.3852], ["B", "4b", 0.1626, 0.4938, 0.6741], ["O", "2a", 0, 0.0382, 0.3827], ["O", "2a", 0, 0.4806, 0.7402], ["O", "4b", 0.1756, 0.5334, 0.5378], ["O", "4b", 0.1914, 0.5368, 0.2517]], "relaxed_in": "r²SCAN", "starting_structure": "a measured one from the Crystallography Open Database"}, "values": {"bulk_modulus_GPa": 90.1, "shear_modulus_GPa": 30.0, "young_modulus_GPa": 81.0, "poisson_ratio": 0.35, "elastically_stable": true, "elastic_constants_GPa": {"C11": 188, "C12": 54.0, "C13": 65.8, "C22": 139, "C23": 49.8, "C33": 154, "C44": 6.0, "C55": 97.2, "C66": 11.1}, "density_g_per_cm3": 4.9, "hydrostatic_bulk_modulus_GPa": 89.1, "bulk_modulus_bounds_GPa": [89.1, 91.2], "shear_modulus_bounds_GPa": [16.3, 43.6], "universal_anisotropy_index": 8.4, "bulk_over_shear_modulus": 3.01, "young_moduli_along_x_y_z_GPa": [151, 117, 123], "linear_compressibilities_along_x_y_z_per_TPa": [2.6, 4.8, 3.83], "longitudinal_sound_speed_km_per_s": 5.15, "transverse_sound_speed_km_per_s": 2.47, "mean_sound_speed_km_per_s": 2.78, "debye_temperature_K": 339, "minimum_lattice_thermal_conductivity_W_per_m_K": 0.94}, "ground_state": {"method": "r²SCAN", "program": "dft", "energy_above_hull_meV_per_atom": 0, "magnetic_order": "none"}, "notes_on_the_results": {"notes": ["The crystal is so anisotropic that its polycrystal's shear modulus, and what follows from that, is only a rough guide."]}, "run_times": {"this_property": ["r²SCAN relaxation in a fixed cell for the elastic constants, 7 runs (20 atoms, 72 k-points): from 43 s (4 steps) to 3.3 min (7 steps) on 4 vCPUs, summing to 13 min."]}}